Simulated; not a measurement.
{"series": "RuF5* → RuF4* + F* on CsCl-type RuSi(110)", "what_changes": "the layer that covers the face", "about": "These values are gathered from the members' own records, and the series may have further members that aren't given here. A pair of members is compared in the methods that have both. The methods disagree on it if two put it in opposite orders, each by more than any stated margin, and it's otherwise too close to tell if one is within that margin. Signs are counted likewise. A percentage is null where the mean size is within the margin. Agreement between methods doesn't show that they're right.", "quantities": [{"quantity": "the top above the free molecule, in eV", "methods_and_checks": ["Plane-wave PAW DFT. rev-vdW-DF2 made the structures and vibrations, from starts that learned potentials proposed, and r²SCAN+rVV10, optB88-vdW and RPBE are single points on those structures. optB88-vdW is close kin to rev-vdW-DF2, so their agreement shows little. RPBE has no dispersion, so it binds large fragments too weakly, to the slab and to each other. A star marks what is adsorbed. Energies are electronic, with no zero-point energy unless they say so. PET-MAD ran with D3 dispersion. A covered cell keeps its whole layer, and no barrier to getting through that is counted. Against 15 barriers of small molecules on Ru, Rh, Ir and NiAl, derived from measurements (three are those of functionals that match molecular beams, one of them RPBE), the mean absolute error was 0.41 eV (46% of the mean size) in rev-vdW-DF2, 0.50 (55%) in r²SCAN+rVV10, 0.35 (39%) in optB88-vdW and 0.16 (18%) in RPBE. On average rev-vdW-DF2 put the 7 from the gas 0.56 eV (77%) too low, the 5 splittings on the surface 0.29 eV (31%) too low and the 3 recombinations 0.28 eV (22%) too high. In rev-vdW-DF2, 29 differences between them of over 0.2 eV (0.87 on average) were 58% off, and 86% had the right sign. So rev-vdW-DF2 missed our pass mark (0.2 eV and 25%, with differences under 50% off and 85% right in sign). RPBE met it. Trends between faces are barely tested. No measured case had a halogen, a precursor or a large ligand, or was on Mo or a silicide. That check is of clean faces. Among spectators only two values were checked, water's binding among O on Ru and CO's barrier to burning among O on Rh (with 0.44 of a layer, against the measured 0.5), and the mean absolute error was 0.18 eV (20% of the mean size) in rev-vdW-DF2, 0.33 (37%) in r²SCAN+rVV10, 0.18 (21%) in optB88-vdW and 0.27 (30%) in RPBE. These are too few for a pass."], "members": [{"member": "none", "rev-vdW-DF2": -3.6, "r²SCAN+rVV10": -3.76, "optB88-vdW": -3.78, "RPBE": -2.17}, {"member": "N(CH3)2*, 3 in the cell, or 3.1 a nm²", "note": "Its own record lists doubts.", "rev-vdW-DF2": -4.31, "r²SCAN+rVV10": -4.53, "optB88-vdW": -4.55, "RPBE": -2.29}, {"member": "I*, 4 in the cell, or 4.1 a nm²", "note": "On the lowest proposed path DFT found no saddle, and its start relaxed straight to the products. Its own record lists doubts. ", "r²SCAN+rVV10": -3.08, "optB88-vdW": -3.32, "RPBE": -0.97}, {"member": "Cl*, 6 in the cell, or 6.2 a nm²", "note": "Its own record lists doubts.", "rev-vdW-DF2": -2.88, "r²SCAN+rVV10": -3.1, "optB88-vdW": -3.11, "RPBE": -0.66}, {"member": "CH3*, 7 in the cell, or 7.2 a nm²", "note": "The saddle's mode hardly changes the reacting Ru–F distance, so it's mainly another motion, such as a turn, a slide or an approach to the slab. Its own record lists doubts. ", "rev-vdW-DF2": -2.23, "r²SCAN+rVV10": -2.93, "optB88-vdW": -2.44, "RPBE": 0.33}, {"member": "F*, 10 in the cell, or 10.3 a nm²", "note": "In DFT a rough band between a minimum of the reactants and one of the products showed no saddle above both, so the top is the highest minimum on it. Its own record lists doubts. ", "rev-vdW-DF2": -3.7, "r²SCAN+rVV10": -4.64, "optB88-vdW": -3.77, "RPBE": -1.66}, {"member": "H*, 10 in the cell, or 10.3 a nm²", "note": "On the lowest proposed path DFT found no saddle, and its start relaxed straight to the products. Its own record lists doubts. ", "rev-vdW-DF2": -3.82, "r²SCAN+rVV10": -4.18, "optB88-vdW": -4.01, "RPBE": -2.38}, {"member": "Si*, 14 in the cell, or 14.4 a nm²", "note": "In DFT a rough band between a minimum of the reactants and one of the products showed no saddle above both, so the top is the highest minimum on it. Its own record lists doubts.", "rev-vdW-DF2": -5.27, "r²SCAN+rVV10": -5.37, "optB88-vdW": -5.56, "RPBE": -3.97}, {"member": "Ru*, 16 in the cell, or 16.5 a nm²", "note": "Its own record lists doubts.", "rev-vdW-DF2": -4.89, "r²SCAN+rVV10": -5.45, "optB88-vdW": -5.03, "RPBE": -3.56}]}]}